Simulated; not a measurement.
{"formula": "CaO2", "space_group": "C2/c", "property": "infrared spectrum", "method": {"name": "r²SCAN, from the harmonic vibrations at Γ and the Born charges", "program": "dft", "known_error": "In our tests of r²SCAN on 200 measured infrared and Raman lines of 41 crystals, half of the frequencies were within 1.6% and nine in ten within 7%, soft ones worst, but no intensity was compared with a measurement."}, "notes": ["By symmetry, the optical modes are 4Ag + 5Bg, seen in Raman spectra alone; and 3Au + 3Bu, seen in infrared spectra alone.", "Only a few kinds of bond are examined in naming a mode's motion, so it may also stretch others.", "The lines are at their harmonic, transverse frequencies. Stability away from Γ wasn't calculated. Intensities are areas, averaged over directions and for a mole of the formula as it's written. A relative one has the largest as 100, and is null where symmetry forbids the line. Brackets give the direction of the field that is absorbed. Only the main shares of the kinetic energy are given.", "The remaining notes are on the crystal's structure and ground state.", "The gap in r²SCAN is typically 20 to 30% too narrow, by our tests."], "caution": "Some of these results are doubtful; see the notes after them.", "values": {"infrared_active_lines": 6, "strongest_line_cm-1": 307, "its_intensity_km_per_mol": 339, "total_intensity_km_per_mol": 965, "highest_polar_longitudinal_frequency_cm-1": 500, "lines": [{"frequency_cm-1": 168, "symmetry": "Au (∥ b)", "relative_intensity": 9, "raman_active": false, "kinetic_energy": "O 94%", "motion": "shifts O₂ groups"}, {"frequency_cm-1": 183, "symmetry": "Bg", "relative_intensity": null, "raman_active": true, "kinetic_energy": "Ca 94%"}, {"frequency_cm-1": 195, "symmetry": "Ag", "relative_intensity": null, "raman_active": true, "kinetic_energy": "Ca 97%"}, {"frequency_cm-1": 224, "symmetry": "Bu (⊥ b)", "relative_intensity": 44, "raman_active": false, "kinetic_energy": "O 74%, Ca 26%", "motion": "shifts O₂ groups"}, {"frequency_cm-1": 276, "symmetry": "Bg", "relative_intensity": null, "raman_active": true, "kinetic_energy": "O 97%", "motion": "turns O₂ groups"}, {"frequency_cm-1": 278, "symmetry": "Bu (⊥ b)", "relative_intensity": 44, "raman_active": false, "kinetic_energy": "O 80%, Ca 20%", "motion": "shifts O₂ groups"}, {"frequency_cm-1": 307, "symmetry": "Bu (⊥ b)", "relative_intensity": 100, "raman_active": false, "kinetic_energy": "O 58%, Ca 42%", "motion": "shifts O₂ groups"}, {"frequency_cm-1": 311, "symmetry": "Au (∥ b)", "relative_intensity": 87, "raman_active": false, "kinetic_energy": "O 61%, Ca 39%", "motion": "shifts O₂ groups"}, {"frequency_cm-1": 336, "symmetry": "Ag", "relative_intensity": null, "raman_active": true, "kinetic_energy": "O 100%", "motion": "turns O₂ groups"}, {"frequency_cm-1": 343, "symmetry": "Bg", "relative_intensity": null, "raman_active": true, "kinetic_energy": "O 68%, Ca 32%", "motion": "turns O₂ groups"}, {"frequency_cm-1": 357, "symmetry": "Ag", "relative_intensity": null, "raman_active": true, "kinetic_energy": "O 98%", "motion": "turns O₂ groups"}, {"frequency_cm-1": 367, "symmetry": "Bg", "relative_intensity": null, "raman_active": true, "kinetic_energy": "Ca 71%, O 29%"}, {"frequency_cm-1": 377, "symmetry": "Au (∥ b)", "relative_intensity": 1, "raman_active": false, "kinetic_energy": "O 100%", "motion": "shifts O₂ groups"}, {"frequency_cm-1": 890, "symmetry": "Bg", "relative_intensity": null, "raman_active": true, "kinetic_energy": "O 100%", "motion": "stretches O–O"}, {"frequency_cm-1": 892, "symmetry": "Ag", "relative_intensity": null, "raman_active": true, "kinetic_energy": "O 100%", "motion": "stretches O–O"}]}, "structure": {"cell": {"a": 7.085, "b": 3.557, "c": 6.691, "beta": 118.87}, "sites": [["Ca", "4e", 0, 0.1578, 0.25], ["O", "8f", 0.1662, 0.3433, 0.0197]], "relaxed_in": "r²SCAN", "starting_structure": "a calculated one from the Open Quantum Materials Database"}, "ground_state": {"method": "r²SCAN", "program": "dft", "energy_above_hull_meV_per_atom": 0, "magnetic_order": "none"}, "notes_on_the_results": {"notes": ["The second strongest line, at 311 cm⁻¹, is 87% as strong as the strongest, so a small error could make them change places.", "The Born charges, as means over directions and each element's atoms, are 2.42 for Ca and −1.21 for O."]}, "run_times": {"this_property": ["r²SCAN DFPT Γ-point phonons, permittivity and Born charges with their ground state (6 atoms, 144 k-points, further k-points of its own for the field's response): 11 s on 16 vCPUs (AMD EPYC)."]}}